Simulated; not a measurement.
{"formula": "Y5Pt6", "space_group": "Cmmm", "property": "relaxed structure and formation energy", "method": {"name": "r²SCAN", "program": "our DFT code", "known_error": "On alloys and other crystals with few anions or none in our tests, it missed measured formation enthalpies by 0.05 eV per atom and volumes by 1.5% on average. Its competing phases and elements may have used any of our builds. Put on one zero, their energies agreed within 0.13 meV per atom in nine of ten, but about one magnetic run in fifty ended in another state."}, "notes": ["The values with spin–orbit coupling rest on a further run, with no atom moved. All the others leave it out. In our tests on six compounds, our DFT code and VASP differed by 0.01 eV per atom on average in the coupling's effect on the formation energy.", "The hull is built from a list of measured and predicted phases of these elements, in the same method. Most of those were relaxed by a learned potential and then loosely by DFT, which in a few left the potential's cell as it was.", "In our tests the cohesive energies of 22 transition metals missed by 0.4 eV per atom on average, and a compound carries its elements' errors in proportion.", "The states at the Fermi level are averaged over about 0.1 eV.", "A label such as Y1 counts that element's sites, in the structure's order.", "The formation energy is relative to hcp Y (ferromagnetic in r²SCAN, unlike the real metal; the moments lower that metal by about 40 meV per Y atom) and fcc Pt.", "Our list of phases has no other structure of this formula, so none was compared."], "structure": {"cell": {"a": 4.242, "b": 29.514, "c": 3.849}, "sites": [["Y", "2a", 0, 0, 0], ["Y", "4i", 0, 0.3815, 0], ["Y", "4j", 0, 0.1978, 0.5], ["Pt", "4i", 0, 0.2815, 0], ["Pt", "4j", 0, 0.1001, 0.5], ["Pt", "4j", 0, 0.4566, 0.5]], "relaxed_in": "r²SCAN", "before_relaxation": {"source": "a guess, made by putting other elements into a known structure and scaling its cell", "space_group": "Cmmm", "cell": {"a": 4.169, "b": 28.818, "c": 4.014}, "sites": [["Y", "2a", 0, 0, 0], ["Y", "4i", 0, 0.3857, 0], ["Y", "4j", 0, 0.1967, 0.5], ["Pt", "4i", 0, 0.2761, 0], ["Pt", "4j", 0, 0.0884, 0.5], ["Pt", "4j", 0, 0.4586, 0.5]]}}, "values": {"formation_energy_eV_per_atom": -1.268, "energy_above_hull_meV_per_atom": 48, "cohesive_energy_eV_per_atom": 6.24, "band_gap_eV": 0.0, "states_at_fermi_level_per_eV_per_atom": 0.57, "unenhanced_sommerfeld_coefficient_mJ_per_K2_per_mol_of_atoms": 1.35, "density_g_per_cm3": 11.13, "volume_Å3_per_atom": 21.9, "magnetic_order": "none", "formation_energy_with_spin_orbit_eV_per_atom": -1.232, "band_gap_with_spin_orbit_eV": 0.0, "states_at_fermi_level_with_spin_orbit_per_eV_per_atom": 0.64, "dimensions_of_bonding": 3, "is_polar": false, "nearest_neighbours_Å": {"Pt–Pt": 2.56, "Y–Pt": 2.89}, "neighbours": {"Y1": "12 Pt (8 at 3.14 and 4 at 3.52 Å)", "Y2": "7 Pt (4 at 2.92, 2 at 2.94 and 1 at 2.95 Å) and 4 Y at 3.70 Å", "Y3": "7 Pt (1 at 2.89, 4 at 2.93 and 2 at 3.13 Å) and 8 Y (4 at 3.70, 2 at 3.74 and 2 at 3.85 Å)", "Pt1": "2 Pt at 2.82 Å and 7 Y (4 at 2.93, 1 at 2.95 and 2 at 3.13 Å)", "Pt2": "2 Pt at 2.70 Å and 7 Y (1 at 2.89, 4 at 2.92 and 2 at 3.52 Å)", "Pt3": "3 Pt (1 at 2.56 and 2 at 2.70 Å) and 6 Y (2 at 2.94 and 4 at 3.14 Å)"}, "lowest_mixture_of_other_formulas": [{"formula": "Y3Pt4", "space_group": "R-3", "share_of_atoms": 0.636, "formation_energy_eV_per_atom": -1.296, "structure_is_by_analogy": true}, {"formula": "YPt", "space_group": "Pnma", "share_of_atoms": 0.364, "formation_energy_eV_per_atom": -1.351, "structure_is_from": "the Materials Project"}], "energy_above_that_mixture_meV_per_atom": 48}, "notes_on_the_results": {"notes": ["DFT reaches this structure both by itself and after a learned potential has taken the relaxation's first steps. No distortion of lower symmetry was looked for, except any that an order of spins or orbitals brings, so the crystal may be unstable against one.", "No lower state came from starting with parallel spins."]}, "run_times": {"relaxation_and_ground_state": ["The learned potential PET-MAD, first guess at the structure, which DFT may not use (11 atoms): 12 s on 4 vCPUs (AMD EPYC).", "Our DFT code, r²SCAN single point, 6 runs (11 atoms): from 10 s (140 k-points, light settings) to 37 s (360 k-points) on 4 vCPUs (Intel Xeon), summing to 1.9 min.", "Our DFT code, r²SCAN relaxation (11 atoms, 168 k-points, 5 steps): 13 s on 16 vCPUs (AMD EPYC).", "Our DFT code, r²SCAN relaxation (11 atoms, 56 k-points, 6 steps): 26 s on 4 vCPUs (Intel Xeon).", "Our DFT code, r²SCAN single point with band energies (11 atoms, 192 k-points, bands at 204 k-points): 13 s on 16 vCPUs (AMD EPYC).", "Our DFT code, r²SCAN single point with density of states (11 atoms, 100 k-points, 800-point k-mesh for the density of states): 10 s on 16 vCPUs (AMD EPYC).", "Our DFT code, r²SCAN+SOC single point with density of states (11 atoms, 100 k-points, 800-point k-mesh for the density of states): 31 s on 16 vCPUs (AMD EPYC).", "Together these used 28 vCPU-minutes."]}}